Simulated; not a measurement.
{"material": "amorphous Ti₀.₆Zn₀.₄O₁.₆ on GaN", "family": "amorphous insulators on GaN and silicon carbide", "design": {"channel": "GaN", "host": "Ti", "guest": "Zn", "share": 0.4, "nitrogen": 0}, "what": "one periodic stack of amorphous Ti₀.₆Zn₀.₄O₁.₆ and GaN(0001), with two interfaces", "formula": "Ga120Ti27Zn18H18N120O81", "method": "Quenched from the melt with the learned potential PET-MAD, and partly relaxed in r²SCAN with the channel's inner planes held. The barriers use this stack's line-up, HSE06 edges for the channel, and dielectric-dependent PBE0 edges for the vibrating glass. The channel is two mirrored halves, whose backs are capped with hydrogen and face each other across a gap.", "check_against_measurements": {"summary": "Barriers for holes were compared with 18 photoemission values from three groups, mostly of simple oxides on GaN. A change of insulator within one group's values was 0.63 eV off, against 1.03 eV for predicting no change, but among the metal oxides alone it was hardly better than predicting no change. Barriers for electrons failed the same check (1.6 eV off, no better than no change), and oxynitrides, the interface's own dipole and the other properties are unchecked.", "properties": {"barrier for holes": {"bar": "missed, with an error in a change of 0.63 eV, where 0.5 was allowed and predicting no change gives 1.03", "least_change_taken_as_resolved": "0.65 eV"}}, "failed": {"barrier for electrons": "an error in a change of 1.63 eV, against a bar of 0.50 and 1.60 for predicting no change"}}, "caveats": ["The hybrid's gaps of these glasses can miss those of real films by about 2 eV either way. Silica's is 9.9 eV against a measured 8.9 (Afanas'ev and Stesmans, 2000), and MgO's barriers on GaN are 2.3 eV for holes and 0.1 for electrons, against a measured 1.2 and 2.8 (Supardan and colleagues, 2019)."], "caution": "Some of these results are doubtful; see the notes after them.", "against_photoemission": "This very pair wasn't compared. In the check's TiO₂ on GaN, the insulator's conduction edge over the channel's valence edge is 0.53 eV above one group's measured value, and the barrier for holes is 0.34 eV above one group's measured value. This design may miss by another amount.", "quench_ps": 13.8, "barriers_ev": {"electrons": 0.874, "holes": 0.903}, "r2scan_gap_at_one_k_point_ev": 2.351, "largest_force_left_ev_angstrom": 0.111, "structure_from_learned_potential": {"lattice_angstrom": [[9.567, 5.524, 0.0], [-9.567, 5.524, 0.0], [0.0, 0.0, 46.121]], "sites_fractional": [["Ga", 0.0011, 0.4975, 0.6072], ["Ga", 0.1652, 0.8308, 0.6081], ["Ga", 0.9986, 0.9941, 0.6087], ["Ga", 0.1684, 0.3351, 0.6121], ["Ga", 0.3364, 0.6667, 0.6076], ["Ga", 0.336, 0.1708, 0.609], ["Ga", 0.5008, 0.5009, 0.6069], ["Ga", 0.6662, 0.833, 0.6067], ["Ga", 0.4957, 0.9954, 0.6089], ["Ga", 0.6679, 0.3305, 0.6083], ["Ga", 0.8317, 0.6649, 0.6059], ["Ga", 0.8302, 0.1623, 0.6087], ["N", 0.1691, 0.6671, 0.5945], ["N", 0.3305, 0.0009, 0.5954], ["N", 0.1648, 0.1665, 0.5967], ["N", 0.3306, 0.497, 0.5946], ["N", 0.5, 0.834, 0.5935], ["N", 0.5028, 0.3346, 0.5942], ["N", 0.6661, 0.6659, 0.5932], ["N", 0.8354, 0.9979, 0.5942], ["N", 0.6627, 0.1617, 0.5944], ["N", 0.8346, 0.498, 0.5941], ["N", 0.0011, 0.8313, 0.5937], ["N", 0.0006, 0.3284, 0.5953], ["Ga", 0.1672, 0.667, 0.552], ["Ga", 0.3332, 0.0005, 0.5525], ["Ga", 0.1663, 0.1672, 0.5532], ["Ga", 0.3321, 0.499, 0.5522], ["Ga", 0.5, 0.8339, 0.5517], ["Ga", 0.5006, 0.3334, 0.552], ["Ga", 0.6664, 0.6666, 0.5513], ["Ga", 0.8339, 0.0, 0.5521], ["Ga", 0.6661, 0.1657, 0.5523], ["Ga", 0.8334, 0.4992, 0.5518], ["Ga", 0.0006, 0.8337, 0.5517], ["Ga", 0.0005, 0.3319, 0.5527], ["N", 0.0, 0.5, 0.5382], ["N", 0.1667, 0.8333, 0.5382], ["N", 0.0, 0.0, 0.5382], ["N", 0.1667, 0.3333, 0.5382], ["N", 0.3333, 0.6667, 0.5382], ["N", 0.3333, 0.1667, 0.5382], ["N", 0.5, 0.5, 0.5382], ["N", 0.6667, 0.8333, 0.5382], ["N", 0.5, 0.0, 0.5382], ["N", 0.6667, 0.3333, 0.5382], ["N", 0.8333, 0.6667, 0.5382], ["N", 0.8333, 0.1667, 0.5382], ["Ga", 0.0, 0.5, 0.4957], ["Ga", 0.1667, 0.8333, 0.4957], ["Ga", 0.0, 0.0, 0.4957], ["Ga", 0.1667, 0.3333, 0.4957], ["Ga", 0.3333, 0.6667, 0.4957], ["Ga", 0.3333, 0.1667, 0.4957], ["Ga", 0.5, 0.5, 0.4957], ["Ga", 0.6667, 0.8333, 0.4957], ["Ga", 0.5, 0.0, 0.4957], ["Ga", 0.6667, 0.3333, 0.4957], ["Ga", 0.8333, 0.6667, 0.4957], ["Ga", 0.8333, 0.1667, 0.4957], ["N", 0.1667, 0.6667, 0.4818], ["N", 0.3333, 1.0, 0.4818], ["N", 0.1667, 0.1667, 0.4818], ["N", 0.3333, 0.5, 0.4818], ["N", 0.5, 0.8333, 0.4818], ["N", 0.5, 0.3333, 0.4818], ["N", 0.6667, 0.6667, 0.4818], ["N", 0.8333, 1.0, 0.4818], ["N", 0.6667, 0.1667, 0.4818], ["N", 0.8333, 0.5, 0.4818], ["N", 0.0, 0.8333, 0.4818], ["N", 1.0, 0.3333, 0.4818], ["Ga", 0.1667, 0.6667, 0.4394], ["Ga", 0.3333, 1.0, 0.4394], ["Ga", 0.1667, 0.1667, 0.4394], ["Ga", 0.3333, 0.5, 0.4394], ["Ga", 0.5, 0.8333, 0.4394], ["Ga", 0.5, 0.3333, 0.4394], ["Ga", 0.6667, 0.6667, 0.4394], ["Ga", 0.8333, 1.0, 0.4394], ["Ga", 0.6667, 0.1667, 0.4394], ["Ga", 0.8333, 0.5, 0.4394], ["Ga", 0.0, 0.8333, 0.4394], ["Ga", 1.0, 0.3333, 0.4394], ["N", 0.0, 0.5, 0.4255], ["N", 0.1667, 0.8333, 0.4255], ["N", 0.0, 0.0, 0.4255], ["N", 0.1667, 0.3333, 0.4255], ["N", 0.3333, 0.6667, 0.4255], ["N", 0.3333, 0.1667, 0.4255], ["N", 0.5, 0.5, 0.4255], ["N", 0.6667, 0.8333, 0.4255], ["N", 0.5, 0.0, 0.4255], ["N", 0.6667, 0.3333, 0.4255], ["N", 0.8333, 0.6667, 0.4255], ["N", 0.8333, 0.1667, 0.4255], ["Ga", 0.0, 0.5, 0.3831], ["Ga", 0.1667, 0.8333, 0.3831], ["Ga", 0.0, 0.0, 0.3831], ["Ga", 0.1667, 0.3333, 0.3831], ["Ga", 0.3333, 0.6667, 0.3831], ["Ga", 0.3333, 0.1667, 0.3831], ["Ga", 0.5, 0.5, 0.3831], ["Ga", 0.6667, 0.8333, 0.3831], ["Ga", 0.5, 0.0, 0.3831], ["Ga", 0.6667, 0.3333, 0.3831], ["Ga", 0.8333, 0.6667, 0.3831], ["Ga", 0.8333, 0.1667, 0.3831], ["N", 0.1667, 0.6667, 0.3692], ["N", 0.3333, 1.0, 0.3692], ["N", 0.1667, 0.1667, 0.3692], ["N", 0.3333, 0.5, 0.3692], ["N", 0.5, 0.8333, 0.3692], ["N", 0.5, 0.3333, 0.3692], ["N", 0.6667, 0.6667, 0.3692], ["N", 0.8333, 1.0, 0.3692], ["N", 0.6667, 0.1667, 0.3692], ["N", 0.8333, 0.5, 0.3692], ["N", 0.0, 0.8333, 0.3692], ["N", 1.0, 0.3333, 0.3692], ["H", 0.3333, 1.0, 0.3471], ["H", 0.1667, 0.1667, 0.3471], ["H", 0.3333, 0.5, 0.3471], ["H", 0.5, 0.8333, 0.3471], ["H", 0.6667, 0.6667, 0.3471], ["H", 0.6667, 0.1667, 0.3471], ["H", 0.8333, 0.5, 0.3471], ["H", 0.0, 0.8333, 0.3471], ["H", 1.0, 0.3333, 0.3471], ["Ga", 0.9945, 0.4959, 0.0002], ["Ga", 0.1608, 0.8328, 0.0016], ["Ga", 0.9924, 0.9996, 0.9982], ["Ga", 0.161, 0.334, 1.0], ["Ga", 0.3291, 0.6648, 0.0013], ["Ga", 0.3337, 0.1697, 0.9998], ["Ga", 0.495, 0.4979, 0.999], ["Ga", 0.6652, 0.8348, 0.0008], ["Ga", 0.4966, 0.9958, 0.0016], ["Ga", 0.664, 0.3332, 0.9991], ["Ga", 0.8273, 0.6612, 0.0006], ["Ga", 0.8326, 0.166, 0.0], ["N", 0.1604, 0.665, 0.0139], ["N", 0.3294, 0.9999, 0.0143], ["N", 0.1633, 0.1657, 0.0122], ["N", 0.3292, 0.498, 0.0143], ["N", 0.4966, 0.8302, 0.0149], ["N", 0.4992, 0.3335, 0.0139], ["N", 0.6622, 0.6655, 0.0133], ["N", 0.8305, 0.0006, 0.0148], ["N", 0.6643, 0.1658, 0.0128], ["N", 0.83, 0.4966, 0.0145], ["N", 0.9939, 0.833, 0.0134], ["N", 0.9953, 0.3324, 0.0148], ["Ga", 0.1657, 0.6661, 0.0564], ["Ga", 0.3329, 0.0004, 0.0565], ["Ga", 0.166, 0.1663, 0.0554], ["Ga", 0.3331, 0.4995, 0.0562], ["Ga", 0.4998, 0.8328, 0.0568], ["Ga", 0.5003, 0.3336, 0.056], ["Ga", 0.6658, 0.6663, 0.0559], ["Ga", 0.8335, 0.0003, 0.0564], ["Ga", 0.667, 0.1672, 0.0558], ["Ga", 0.8331, 0.4994, 0.0564], ["Ga", 0.9989, 0.8337, 0.056], ["Ga", 0.9996, 0.3333, 0.0565], ["N", 0.0, 0.5, 0.0702], ["N", 0.1667, 0.8333, 0.0702], ["N", 0.0, 0.0, 0.0702], ["N", 0.1667, 0.3333, 0.0702], ["N", 0.3333, 0.6667, 0.0702], ["N", 0.3333, 0.1667, 0.0702], ["N", 0.5, 0.5, 0.0702], ["N", 0.6667, 0.8333, 0.0702], ["N", 0.5, 0.0, 0.0702], ["N", 0.6667, 0.3333, 0.0702], ["N", 0.8333, 0.6667, 0.0702], ["N", 0.8333, 0.1667, 0.0702], ["Ga", 0.0, 0.5, 0.1126], ["Ga", 0.1667, 0.8333, 0.1126], ["Ga", 0.0, 0.0, 0.1126], ["Ga", 0.1667, 0.3333, 0.1126], ["Ga", 0.3333, 0.6667, 0.1126], ["Ga", 0.3333, 0.1667, 0.1126], ["Ga", 0.5, 0.5, 0.1126], ["Ga", 0.6667, 0.8333, 0.1126], ["Ga", 0.5, 0.0, 0.1126], ["Ga", 0.6667, 0.3333, 0.1126], ["Ga", 0.8333, 0.6667, 0.1126], ["Ga", 0.8333, 0.1667, 0.1126], ["N", 0.1667, 0.6667, 0.1265], ["N", 0.3333, 1.0, 0.1265], ["N", 0.1667, 0.1667, 0.1265], ["N", 0.3333, 0.5, 0.1265], ["N", 0.5, 0.8333, 0.1265], ["N", 0.5, 0.3333, 0.1265], ["N", 0.6667, 0.6667, 0.1265], ["N", 0.8333, 1.0, 0.1265], ["N", 0.6667, 0.1667, 0.1265], ["N", 0.8333, 0.5, 0.1265], ["N", 0.0, 0.8333, 0.1265], ["N", 1.0, 0.3333, 0.1265], ["Ga", 0.1667, 0.6667, 0.1689], ["Ga", 0.3333, 1.0, 0.1689], ["Ga", 0.1667, 0.1667, 0.1689], ["Ga", 0.3333, 0.5, 0.1689], ["Ga", 0.5, 0.8333, 0.1689], ["Ga", 0.5, 0.3333, 0.1689], ["Ga", 0.6667, 0.6667, 0.1689], ["Ga", 0.8333, 1.0, 0.1689], ["Ga", 0.6667, 0.1667, 0.1689], ["Ga", 0.8333, 0.5, 0.1689], ["Ga", 0.0, 0.8333, 0.1689], ["Ga", 1.0, 0.3333, 0.1689], ["N", 0.0, 0.5, 0.1828], ["N", 0.1667, 0.8333, 0.1828], ["N", 0.0, 0.0, 0.1828], ["N", 0.1667, 0.3333, 0.1828], ["N", 0.3333, 0.6667, 0.1828], ["N", 0.3333, 0.1667, 0.1828], ["N", 0.5, 0.5, 0.1828], ["N", 0.6667, 0.8333, 0.1828], ["N", 0.5, 0.0, 0.1828], ["N", 0.6667, 0.3333, 0.1828], ["N", 0.8333, 0.6667, 0.1828], ["N", 0.8333, 0.1667, 0.1828], ["Ga", 0.0, 0.5, 0.2252], ["Ga", 0.1667, 0.8333, 0.2252], ["Ga", 0.0, 0.0, 0.2252], ["Ga", 0.1667, 0.3333, 0.2252], ["Ga", 0.3333, 0.6667, 0.2252], ["Ga", 0.3333, 0.1667, 0.2252], ["Ga", 0.5, 0.5, 0.2252], ["Ga", 0.6667, 0.8333, 0.2252], ["Ga", 0.5, 0.0, 0.2252], ["Ga", 0.6667, 0.3333, 0.2252], ["Ga", 0.8333, 0.6667, 0.2252], ["Ga", 0.8333, 0.1667, 0.2252], ["N", 0.1667, 0.6667, 0.2391], ["N", 0.3333, 1.0, 0.2391], ["N", 0.1667, 0.1667, 0.2391], ["N", 0.3333, 0.5, 0.2391], ["N", 0.5, 0.8333, 0.2391], ["N", 0.5, 0.3333, 0.2391], ["N", 0.6667, 0.6667, 0.2391], ["N", 0.8333, 1.0, 0.2391], ["N", 0.6667, 0.1667, 0.2391], ["N", 0.8333, 0.5, 0.2391], ["N", 0.0, 0.8333, 0.2391], ["N", 1.0, 0.3333, 0.2391], ["H", 0.3333, 1.0, 0.2612], ["H", 0.1667, 0.1667, 0.2612], ["H", 0.3333, 0.5, 0.2612], ["H", 0.5, 0.8333, 0.2612], ["H", 0.6667, 0.6667, 0.2612], ["H", 0.6667, 0.1667, 0.2612], ["H", 0.8333, 0.5, 0.2612], ["H", 0.0, 0.8333, 0.2612], ["H", 1.0, 0.3333, 0.2612], ["O", 0.0569, 0.445, 0.8011], ["Zn", 0.6488, 0.1483, 0.6637], ["O", 0.6784, 0.717, 0.6958], ["O", 0.3689, 0.3261, 0.9044], ["O", 0.446, 0.8177, 0.8648], ["Ti", 0.3348, 0.9959, 0.9462], ["O", 0.1418, 0.3531, 0.9608], ["Ti", 0.7996, 0.9948, 0.9353], ["O", 0.1983, 0.364, 0.6542], ["O", 0.551, 0.3516, 0.8442], ["Ti", 0.8228, 0.2634, 0.7236], ["O", 0.1406, 0.1589, 0.8612], ["O", 0.8586, 0.1715, 0.9598], ["O", 0.511, 0.9584, 0.7526], ["Ti", 0.8012, 0.2466, 0.8838], ["Ti", 0.5699, 0.1981, 0.8371], ["Ti", 0.0581, 0.691, 0.8832], ["O", 0.1092, 0.5749, 0.8579], ["O", 0.8411, 0.7726, 0.8155], ["Ti", 0.516, 0.0079, 0.8886], ["O", 0.8013, 0.4084, 0.7352], ["O", 0.9941, 0.6251, 0.8076], ["Zn", 0.8022, 0.8951, 0.7934], ["Zn", 0.3221, 0.4914, 0.9412], ["O", 0.7805, 0.3568, 0.8501], ["O", 0.2696, 0.2321, 0.7057], ["Ti", 0.5769, 0.5465, 0.7185], ["Zn", 0.6131, 0.9055, 0.8415], ["Ti", 0.9933, 0.3231, 0.9349], ["O", 0.9768, 0.9514, 0.6489], ["Zn", 0.83, 0.9885, 0.6643], ["O", 0.6532, 0.0917, 0.855], ["Zn", 0.4994, 0.3504, 0.9355], ["O", 0.6126, 0.949, 0.9119], ["Ti", 0.2696, 0.344, 0.7366], ["O", 0.0322, 0.4899, 0.6459], ["O", 0.7669, 0.646, 0.7386], ["O", 0.9929, 0.8821, 0.7044], ["O", 0.233, 0.0321, 0.757], ["O", 0.369, 0.6884, 0.6473], ["O", 0.1504, 0.8197, 0.6498], ["O", 0.6605, 0.8218, 0.6467], ["O", 0.5648, 0.4158, 0.6936], ["O", 0.8032, 0.1305, 0.6476], ["O", 0.3083, 0.6336, 0.7663], ["O", 0.4518, 0.4573, 0.7483], ["Zn", 0.6668, 0.0842, 0.7814], ["Zn", 0.372, 0.9948, 0.7757], ["Ti", 0.965, 0.1206, 0.8458], ["O", 0.661, 0.127, 0.7065], ["Zn", 0.0121, 0.2715, 0.7826], ["O", 0.12, 0.9658, 0.8128], ["Zn", 0.4882, 0.7991, 0.9397], ["O", 0.4952, 0.5197, 0.647], ["Ti", 0.6077, 0.9403, 0.721], ["O", 0.8381, 0.1903, 0.7593], ["O", 0.1413, 0.3786, 0.9078], ["O", 0.1596, 0.2318, 0.7674], ["O", 0.6491, 0.8214, 0.7453], ["O", 0.915, 0.6169, 0.6921], ["O", 0.9619, 0.6803, 0.9156], ["O", 0.4827, 0.823, 0.6952], ["Ti", 0.813, 0.4937, 0.9358], ["Ti", 0.8148, 0.8446, 0.7243], ["O", 0.8922, 0.6124, 0.8569], ["O", 0.6806, 0.3231, 0.6477], ["Ti", 0.6892, 0.4912, 0.8662], ["O", 0.9514, 0.2753, 0.8513], ["O", 0.8362, 0.6652, 0.6459], ["O", 0.3136, 0.4926, 0.861], ["O", 0.6329, 0.193, 0.9001], ["Ti", 0.9859, 0.769, 0.827], ["O", 0.8287, 0.6402, 0.9611], ["Zn", 0.7497, 0.795, 0.8786], ["O", 0.6651, 0.866, 0.9614], ["Zn", 0.203, 0.0273, 0.7143], ["O", 0.2008, 0.642, 0.6902], ["O", 0.8815, 0.1608, 0.9073], ["O", 0.4176, 0.6405, 0.911], ["Zn", 0.9346, 0.8159, 0.9394], ["O", 0.1014, 0.8502, 0.8636], ["O", 0.5431, 0.1392, 0.799], ["Ti", 0.3237, 0.8383, 0.6734], ["O", 0.6351, 0.9046, 0.8005], ["O", 0.8963, 0.4, 0.9097], ["O", 0.2972, 0.9345, 0.6992], ["O", 0.647, 0.6227, 0.8632], ["O", 0.3587, 0.1627, 0.9595], ["O", 0.9867, 0.4883, 0.9587], ["Ti", 0.986, 0.7994, 0.6674], ["O", 0.3184, 0.663, 0.9614], ["Ti", 0.0999, 0.0422, 0.7786], ["Zn", 0.2296, 0.0443, 0.8521], ["O", 0.1664, 0.8418, 0.9602], ["O", 0.6753, 0.3567, 0.9589], ["O", 0.412, 0.0716, 0.8548], ["O", 0.2064, 0.6937, 0.9041], ["Zn", 0.154, 0.6638, 0.9445], ["O", 0.6848, 0.4666, 0.9071], ["O", 0.9329, 0.9297, 0.7599], ["O", 0.4667, 0.9837, 0.6492], ["Ti", 0.3694, 0.354, 0.6719], ["O", 0.3521, 0.2242, 0.6479], ["O", 0.0721, 0.6547, 0.7487], ["O", 0.9659, 0.1009, 0.8064], ["O", 0.9458, 0.3359, 0.695], ["O", 0.4162, 0.5354, 0.6973], ["O", 0.8079, 0.9583, 0.8546], ["Ti", 0.5133, 0.6833, 0.6678], ["O", 0.3573, 0.984, 0.9087], ["O", 0.1683, 0.4149, 0.724], ["O", 0.834, 0.8791, 0.9128], ["O", 0.2669, 0.8173, 0.7953], ["O", 0.4687, 0.9702, 0.962], ["O", 0.8, 0.9879, 0.7065], ["Ti", 0.3228, 0.6444, 0.88], ["Zn", 0.7395, 0.4877, 0.6693], ["Ti", 0.109, 0.4567, 0.6752], ["O", 0.9544, 0.9815, 0.959], ["Ti", 0.1543, 0.648, 0.7832], ["O", 0.4698, 0.4766, 0.9601], ["Zn", 0.489, 0.7797, 0.7741], ["Ti", 0.2461, 0.3353, 0.8827], ["Zn", 0.2533, 0.6194, 0.7273], ["Ti", 0.9693, 0.4691, 0.8341], ["Ti", 0.9006, 0.5953, 0.7305]]}, "structure_after_r2scan": {"lattice_angstrom": [[9.567, 5.524, 0.0], [-9.567, 5.524, 0.0], [0.0, 0.0, 46.121]], "sites_fractional": [["Ga", 0.0016, 0.4984, 0.6065], ["Ga", 0.1666, 0.8305, 0.6084], ["Ga", 0.9997, 0.9936, 0.6088], ["Ga", 0.17, 0.3351, 0.6114], ["Ga", 0.3372, 0.6667, 0.6081], ["Ga", 0.3366, 0.171, 0.6093], ["Ga", 0.5012, 0.5011, 0.6075], ["Ga", 0.6667, 0.8329, 0.6063], ["Ga", 0.4967, 0.9952, 0.6091], ["Ga", 0.6691, 0.3307, 0.6085], ["Ga", 0.8329, 0.6653, 0.6061], ["Ga", 0.8321, 0.1625, 0.6086], ["N", 0.1705, 0.6675, 0.5943], ["N", 0.3317, 0.0014, 0.5957], ["N", 0.1659, 0.1662, 0.5965], ["N", 0.3324, 0.4978, 0.5945], ["N", 0.5004, 0.8337, 0.5935], ["N", 0.5035, 0.335, 0.5946], ["N", 0.6666, 0.6657, 0.5934], ["N", 0.8364, 0.9977, 0.5941], ["N", 0.664, 0.1619, 0.5946], ["N", 0.8346, 0.4981, 0.594], ["N", 0.0025, 0.831, 0.5937], ["N", 0.002, 0.3294, 0.5952], ["Ga", 0.1677, 0.6673, 0.552], ["Ga", 0.3333, 0.0005, 0.5527], ["Ga", 0.1664, 0.1672, 0.5531], ["Ga", 0.3326, 0.4994, 0.5523], ["Ga", 0.4998, 0.8338, 0.5517], ["Ga", 0.5007, 0.3337, 0.5523], ["Ga", 0.6663, 0.6664, 0.5515], ["Ga", 0.8341, 0.0, 0.5521], ["Ga", 0.6661, 0.1657, 0.5524], ["Ga", 0.8332, 0.4993, 0.5518], ["Ga", 0.0008, 0.8335, 0.5517], ["Ga", 0.0007, 0.3321, 0.5526], ["N", 0.0, 0.5, 0.5382], ["N", 0.1667, 0.8333, 0.5382], ["N", 0.0, 0.0, 0.5382], ["N", 0.1667, 0.3333, 0.5382], ["N", 0.3333, 0.6667, 0.5382], ["N", 0.3333, 0.1667, 0.5382], ["N", 0.5, 0.5, 0.5382], ["N", 0.6667, 0.8333, 0.5382], ["N", 0.5, 0.0, 0.5382], ["N", 0.6667, 0.3333, 0.5382], ["N", 0.8333, 0.6667, 0.5382], ["N", 0.8333, 0.1667, 0.5382], ["Ga", 0.0, 0.5, 0.4957], ["Ga", 0.1667, 0.8333, 0.4957], ["Ga", 0.0, 0.0, 0.4957], ["Ga", 0.1667, 0.3333, 0.4957], ["Ga", 0.3333, 0.6667, 0.4957], ["Ga", 0.3333, 0.1667, 0.4957], ["Ga", 0.5, 0.5, 0.4957], ["Ga", 0.6667, 0.8333, 0.4957], ["Ga", 0.5, 0.0, 0.4957], ["Ga", 0.6667, 0.3333, 0.4957], ["Ga", 0.8333, 0.6667, 0.4957], ["Ga", 0.8333, 0.1667, 0.4957], ["N", 0.1667, 0.6667, 0.4818], ["N", 0.3333, 1.0, 0.4818], ["N", 0.1667, 0.1667, 0.4818], ["N", 0.3333, 0.5, 0.4818], ["N", 0.5, 0.8333, 0.4818], ["N", 0.5, 0.3333, 0.4818], ["N", 0.6667, 0.6667, 0.4818], ["N", 0.8333, 1.0, 0.4818], ["N", 0.6667, 0.1667, 0.4818], ["N", 0.8333, 0.5, 0.4818], ["N", 0.0, 0.8333, 0.4818], ["N", 1.0, 0.3333, 0.4818], ["Ga", 0.1667, 0.6667, 0.4394], ["Ga", 0.3333, 1.0, 0.4394], ["Ga", 0.1667, 0.1667, 0.4394], ["Ga", 0.3333, 0.5, 0.4394], ["Ga", 0.5, 0.8333, 0.4394], ["Ga", 0.5, 0.3333, 0.4394], ["Ga", 0.6667, 0.6667, 0.4394], ["Ga", 0.8333, 1.0, 0.4394], ["Ga", 0.6667, 0.1667, 0.4394], ["Ga", 0.8333, 0.5, 0.4394], ["Ga", 0.0, 0.8333, 0.4394], ["Ga", 1.0, 0.3333, 0.4394], ["N", 0.0, 0.5, 0.4255], ["N", 0.1667, 0.8333, 0.4255], ["N", 0.0, 0.0, 0.4255], ["N", 0.1667, 0.3333, 0.4255], ["N", 0.3333, 0.6667, 0.4255], ["N", 0.3333, 0.1667, 0.4255], ["N", 0.5, 0.5, 0.4255], ["N", 0.6667, 0.8333, 0.4255], ["N", 0.5, 0.0, 0.4255], ["N", 0.6667, 0.3333, 0.4255], ["N", 0.8333, 0.6667, 0.4255], ["N", 0.8333, 0.1667, 0.4255], ["Ga", 0.0, 0.5, 0.3831], ["Ga", 0.1667, 0.8333, 0.3831], ["Ga", 0.0, 0.0, 0.3831], ["Ga", 0.1667, 0.3333, 0.3831], ["Ga", 0.3333, 0.6667, 0.3831], ["Ga", 0.3333, 0.1667, 0.3831], ["Ga", 0.5, 0.5, 0.3831], ["Ga", 0.6667, 0.8333, 0.3831], ["Ga", 0.5, 0.0, 0.3831], ["Ga", 0.6667, 0.3333, 0.3831], ["Ga", 0.8333, 0.6667, 0.3831], ["Ga", 0.8333, 0.1667, 0.3831], ["N", 0.1667, 0.6667, 0.3692], ["N", 0.3333, 1.0, 0.3692], ["N", 0.1667, 0.1667, 0.3692], ["N", 0.3333, 0.5, 0.3692], ["N", 0.5, 0.8333, 0.3692], ["N", 0.5, 0.3333, 0.3692], ["N", 0.6667, 0.6667, 0.3692], ["N", 0.8333, 1.0, 0.3692], ["N", 0.6667, 0.1667, 0.3692], ["N", 0.8333, 0.5, 0.3692], ["N", 0.0, 0.8333, 0.3692], ["N", 1.0, 0.3333, 0.3692], ["H", 0.3333, 1.0, 0.3471], ["H", 0.1667, 0.1667, 0.3471], ["H", 0.3333, 0.5, 0.3471], ["H", 0.5, 0.8333, 0.3471], ["H", 0.6667, 0.6667, 0.3471], ["H", 0.6667, 0.1667, 0.3471], ["H", 0.8333, 0.5, 0.3471], ["H", 0.0, 0.8333, 0.3471], ["H", 1.0, 0.3333, 0.3471], ["Ga", 0.9974, 0.4981, 0.0001], ["Ga", 0.1644, 0.8361, 0.0014], ["Ga", 0.9957, 0.0021, 0.9983], ["Ga", 0.1639, 0.3361, 0.0001], ["Ga", 0.3322, 0.6672, 0.0012], ["Ga", 0.337, 0.1722, 0.9997], ["Ga", 0.4975, 0.5003, 0.9989], ["Ga", 0.6687, 0.8377, 0.0006], ["Ga", 0.4998, 0.9983, 0.0016], ["Ga", 0.6672, 0.3362, 0.9987], ["Ga", 0.8305, 0.6637, 0.0005], ["Ga", 0.8359, 0.1683, 0.9999], ["N", 0.1634, 0.6676, 0.0137], ["N", 0.3329, 0.0027, 0.0143], ["N", 0.1667, 0.168, 0.0123], ["N", 0.3319, 0.5004, 0.0143], ["N", 0.4998, 0.8327, 0.0148], ["N", 0.5024, 0.3362, 0.0138], ["N", 0.6653, 0.668, 0.0131], ["N", 0.8337, 0.0032, 0.0147], ["N", 0.6674, 0.1686, 0.0126], ["N", 0.8328, 0.4989, 0.0144], ["N", 0.9971, 0.8353, 0.0134], ["N", 0.998, 0.3346, 0.0148], ["Ga", 0.1659, 0.6664, 0.0562], ["Ga", 0.3333, 0.0007, 0.0564], ["Ga", 0.1665, 0.1666, 0.0554], ["Ga", 0.3334, 0.4998, 0.0562], ["Ga", 0.5002, 0.833, 0.0566], ["Ga", 0.5007, 0.334, 0.0559], ["Ga", 0.6661, 0.6666, 0.0558], ["Ga", 0.8337, 0.0006, 0.0564], ["Ga", 0.6675, 0.1677, 0.0557], ["Ga", 0.8333, 0.4996, 0.0563], ["Ga", 0.9992, 0.8339, 0.0559], ["Ga", 0.9998, 0.3335, 0.0565], ["N", 0.0, 0.5, 0.0702], ["N", 0.1667, 0.8333, 0.0702], ["N", 0.0, 0.0, 0.0702], ["N", 0.1667, 0.3333, 0.0702], ["N", 0.3333, 0.6667, 0.0702], ["N", 0.3333, 0.1667, 0.0702], ["N", 0.5, 0.5, 0.0702], ["N", 0.6667, 0.8333, 0.0702], ["N", 0.5, 0.0, 0.0702], ["N", 0.6667, 0.3333, 0.0702], ["N", 0.8333, 0.6667, 0.0702], ["N", 0.8333, 0.1667, 0.0702], ["Ga", 0.0, 0.5, 0.1126], ["Ga", 0.1667, 0.8333, 0.1126], ["Ga", 0.0, 0.0, 0.1126], ["Ga", 0.1667, 0.3333, 0.1126], ["Ga", 0.3333, 0.6667, 0.1126], ["Ga", 0.3333, 0.1667, 0.1126], ["Ga", 0.5, 0.5, 0.1126], ["Ga", 0.6667, 0.8333, 0.1126], ["Ga", 0.5, 0.0, 0.1126], ["Ga", 0.6667, 0.3333, 0.1126], ["Ga", 0.8333, 0.6667, 0.1126], ["Ga", 0.8333, 0.1667, 0.1126], ["N", 0.1667, 0.6667, 0.1265], ["N", 0.3333, 1.0, 0.1265], ["N", 0.1667, 0.1667, 0.1265], ["N", 0.3333, 0.5, 0.1265], ["N", 0.5, 0.8333, 0.1265], ["N", 0.5, 0.3333, 0.1265], ["N", 0.6667, 0.6667, 0.1265], ["N", 0.8333, 1.0, 0.1265], ["N", 0.6667, 0.1667, 0.1265], ["N", 0.8333, 0.5, 0.1265], ["N", 0.0, 0.8333, 0.1265], ["N", 1.0, 0.3333, 0.1265], ["Ga", 0.1667, 0.6667, 0.1689], ["Ga", 0.3333, 1.0, 0.1689], ["Ga", 0.1667, 0.1667, 0.1689], ["Ga", 0.3333, 0.5, 0.1689], ["Ga", 0.5, 0.8333, 0.1689], ["Ga", 0.5, 0.3333, 0.1689], ["Ga", 0.6667, 0.6667, 0.1689], ["Ga", 0.8333, 1.0, 0.1689], ["Ga", 0.6667, 0.1667, 0.1689], ["Ga", 0.8333, 0.5, 0.1689], ["Ga", 0.0, 0.8333, 0.1689], ["Ga", 1.0, 0.3333, 0.1689], ["N", 0.0, 0.5, 0.1828], ["N", 0.1667, 0.8333, 0.1828], ["N", 0.0, 0.0, 0.1828], ["N", 0.1667, 0.3333, 0.1828], ["N", 0.3333, 0.6667, 0.1828], ["N", 0.3333, 0.1667, 0.1828], ["N", 0.5, 0.5, 0.1828], ["N", 0.6667, 0.8333, 0.1828], ["N", 0.5, 0.0, 0.1828], ["N", 0.6667, 0.3333, 0.1828], ["N", 0.8333, 0.6667, 0.1828], ["N", 0.8333, 0.1667, 0.1828], ["Ga", 0.0, 0.5, 0.2252], ["Ga", 0.1667, 0.8333, 0.2252], ["Ga", 0.0, 0.0, 0.2252], ["Ga", 0.1667, 0.3333, 0.2252], ["Ga", 0.3333, 0.6667, 0.2252], ["Ga", 0.3333, 0.1667, 0.2252], ["Ga", 0.5, 0.5, 0.2252], ["Ga", 0.6667, 0.8333, 0.2252], ["Ga", 0.5, 0.0, 0.2252], ["Ga", 0.6667, 0.3333, 0.2252], ["Ga", 0.8333, 0.6667, 0.2252], ["Ga", 0.8333, 0.1667, 0.2252], ["N", 0.1667, 0.6667, 0.2391], ["N", 0.3333, 1.0, 0.2391], ["N", 0.1667, 0.1667, 0.2391], ["N", 0.3333, 0.5, 0.2391], ["N", 0.5, 0.8333, 0.2391], ["N", 0.5, 0.3333, 0.2391], ["N", 0.6667, 0.6667, 0.2391], ["N", 0.8333, 1.0, 0.2391], ["N", 0.6667, 0.1667, 0.2391], ["N", 0.8333, 0.5, 0.2391], ["N", 0.0, 0.8333, 0.2391], ["N", 1.0, 0.3333, 0.2391], ["H", 0.3333, 1.0, 0.2612], ["H", 0.1667, 0.1667, 0.2612], ["H", 0.3333, 0.5, 0.2612], ["H", 0.5, 0.8333, 0.2612], ["H", 0.6667, 0.6667, 0.2612], ["H", 0.6667, 0.1667, 0.2612], ["H", 0.8333, 0.5, 0.2612], ["H", 0.0, 0.8333, 0.2612], ["H", 1.0, 0.3333, 0.2612], ["O", 0.0859, 0.4502, 0.7995], ["Zn", 0.6526, 0.1478, 0.6636], ["O", 0.6688, 0.7111, 0.6948], ["O", 0.3801, 0.3327, 0.9036], ["O", 0.4607, 0.8284, 0.8649], ["Ti", 0.3422, 0.0025, 0.9459], ["O", 0.1473, 0.3567, 0.9611], ["Ti", 0.8076, 0.0018, 0.9351], ["O", 0.2018, 0.3665, 0.653], ["O", 0.5756, 0.3637, 0.8431], ["Ti", 0.8457, 0.2684, 0.7228], ["O", 0.1553, 0.1622, 0.8609], ["O", 0.8644, 0.1763, 0.9598], ["O", 0.5307, 0.9698, 0.7517], ["Ti", 0.8172, 0.2576, 0.8828], ["Ti", 0.59, 0.2074, 0.8364], ["Ti", 0.0684, 0.6918, 0.8837], ["O", 0.1155, 0.575, 0.8586], ["O", 0.8579, 0.7688, 0.8113], ["Ti", 0.5285, 0.0169, 0.888], ["O", 0.8138, 0.4082, 0.7331], ["O", 0.0068, 0.6183, 0.8094], ["Zn", 0.8184, 0.9033, 0.7958], ["Zn", 0.3274, 0.499, 0.941], ["O", 0.8077, 0.3678, 0.8486], ["O", 0.2742, 0.2294, 0.7067], ["Ti", 0.5827, 0.5485, 0.7185], ["Zn", 0.627, 0.9131, 0.8412], ["Ti", 0.0011, 0.3284, 0.9351], ["O", 0.9794, 0.9503, 0.6487], ["Zn", 0.8348, 0.9888, 0.6642], ["O", 0.6714, 0.1, 0.8543], ["Zn", 0.5082, 0.36, 0.9354], ["O", 0.6256, 0.961, 0.9122], ["Ti", 0.2866, 0.3291, 0.7414], ["O", 0.0263, 0.4981, 0.6456], ["O", 0.7733, 0.6481, 0.7367], ["O", 0.9998, 0.8793, 0.7041], ["O", 0.2402, 0.0185, 0.7567], ["O", 0.3616, 0.6815, 0.6479], ["O", 0.154, 0.8181, 0.6498], ["O", 0.6594, 0.8229, 0.6463], ["O", 0.5645, 0.4173, 0.6933], ["O", 0.809, 0.132, 0.6475], ["O", 0.3249, 0.6539, 0.7636], ["O", 0.4659, 0.4605, 0.7495], ["Zn", 0.6863, 0.0938, 0.7805], ["Zn", 0.3879, 0.9952, 0.7761], ["Ti", 0.9827, 0.1218, 0.844], ["O", 0.683, 0.1325, 0.7055], ["Zn", 0.0474, 0.2849, 0.7777], ["O", 0.1321, 0.9649, 0.8141], ["Zn", 0.4964, 0.8089, 0.9398], ["O", 0.4953, 0.5198, 0.6478], ["Ti", 0.6202, 0.944, 0.7203], ["O", 0.8575, 0.1955, 0.758], ["O", 0.1537, 0.3868, 0.9082], ["O", 0.2021, 0.2255, 0.774], ["O", 0.6581, 0.822, 0.7445], ["O", 0.923, 0.6175, 0.691], ["O", 0.9775, 0.6867, 0.917], ["O", 0.4903, 0.8249, 0.6948], ["Ti", 0.8221, 0.5007, 0.9357], ["Ti", 0.8275, 0.8491, 0.7267], ["O", 0.8941, 0.6341, 0.8592], ["O", 0.6819, 0.323, 0.6479], ["Ti", 0.697, 0.5083, 0.8663], ["O", 0.9729, 0.2771, 0.851], ["O", 0.837, 0.6657, 0.646], ["O", 0.3226, 0.4983, 0.8612], ["O", 0.6471, 0.2048, 0.8981], ["Ti", 0.9939, 0.7613, 0.8276], ["O", 0.8356, 0.6453, 0.961], ["Zn", 0.7568, 0.8009, 0.8791], ["O", 0.6726, 0.8721, 0.9613], ["Zn", 0.207, 0.0223, 0.7145], ["O", 0.2084, 0.637, 0.6926], ["O", 0.8935, 0.1698, 0.9074], ["O", 0.4327, 0.651, 0.9111], ["Zn", 0.9433, 0.8221, 0.9393], ["O", 0.1249, 0.8495, 0.863], ["O", 0.5592, 0.1444, 0.7985], ["Ti", 0.331, 0.8348, 0.6742], ["O", 0.65, 0.9123, 0.8], ["O", 0.908, 0.409, 0.9093], ["O", 0.3031, 0.9336, 0.6988], ["O", 0.6428, 0.6306, 0.8629], ["O", 0.3664, 0.1681, 0.9595], ["O", 0.9923, 0.4918, 0.9588], ["Ti", 0.9908, 0.7981, 0.6674], ["O", 0.3248, 0.6687, 0.9613], ["Ti", 0.1142, 0.0331, 0.7798], ["Zn", 0.2443, 0.0459, 0.8527], ["O", 0.1746, 0.8492, 0.9602], ["O", 0.6822, 0.3625, 0.9585], ["O", 0.4309, 0.0829, 0.8543], ["O", 0.2189, 0.6986, 0.9043], ["Zn", 0.1597, 0.6703, 0.9446], ["O", 0.6961, 0.4798, 0.9069], ["O", 0.9426, 0.9347, 0.759], ["O", 0.4715, 0.9816, 0.6493], ["Ti", 0.3654, 0.3506, 0.6726], ["O", 0.3501, 0.2231, 0.6483], ["O", 0.0711, 0.6629, 0.7499], ["O", 0.9798, 0.1062, 0.8046], ["O", 0.9837, 0.343, 0.6963], ["O", 0.4049, 0.5305, 0.6991], ["O", 0.824, 0.958, 0.8524], ["Ti", 0.52, 0.6843, 0.6682], ["O", 0.3714, 0.9928, 0.9083], ["O", 0.1685, 0.3927, 0.7393], ["O", 0.8452, 0.8871, 0.9127], ["O", 0.2761, 0.8192, 0.796], ["O", 0.4743, 0.9747, 0.9618], ["O", 0.8104, 0.9852, 0.7061], ["Ti", 0.3374, 0.6527, 0.8804], ["Zn", 0.7424, 0.4893, 0.6694], ["Ti", 0.1201, 0.4695, 0.672], ["O", 0.9626, 0.9879, 0.959], ["Ti", 0.1677, 0.6527, 0.7818], ["O", 0.474, 0.4819, 0.96], ["Zn", 0.5046, 0.7881, 0.7741], ["Ti", 0.2534, 0.3397, 0.8827], ["Zn", 0.285, 0.5888, 0.725], ["Ti", 0.9939, 0.4601, 0.8327], ["Ti", 0.909, 0.5962, 0.7297]]}, "definitions": "The barrier for holes is the channel's valence edge less the insulator's, and that for electrons is the insulator's conduction edge less the channel's. By our own rule, the glass's valence edge passes over one filled level for every 20 anions, which in oxides usually puts it 0.2 to 0.7 eV under the highest, and with nitrogen can put it further. Its conduction edge passes over up to as many empty levels that are spread over fewer than ten atoms.", "notes_on_the_results": {"known_limit": "Against 12 measured cases on GaN and SiC, ten of this method's conduction edges were within about 0.8 eV, as often high as low. MgO's was about 3 eV too low, and that of an oxide of Al and Ti 1.5 eV too high. So a change in the barrier for electrons between insulators was no better than predicting none. "}, "run_times": ["r²SCAN and HSE06 on the channel's crystal (4 atoms): 11 s on 16 vCPUs (Intel Xeon).", "melt, quench and vibrations of the glass with PET-MAD, 6 runs (117 atoms): 964 to 1,126 s each on 4 vCPUs (Intel Xeon).", "r²SCAN relaxation of the glass in the DFT code, 6 runs (117 atoms): 205 to 996 s each on 16 vCPUs (AMD EPYC, Intel Xeon).", "levels of the glass in the DFT code, once with HSE06 and twice with dielectric-dependent PBE0, 6 runs (117 atoms): 366 to 647 s each on 16 vCPUs (AMD EPYC, Intel Xeon).", "melt and quench of the insulator on the channel with PET-MAD, 10 runs (294 atoms): 1,125 to 1,702 s each on 16 vCPUs (AMD EPYC).", "r²SCAN relaxation of the stack in the DFT code, 10 runs (384 atoms): 372 to 814 s each on 16 vCPUs (AMD EPYC, Intel Xeon)."]}